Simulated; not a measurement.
{"formula": "BiSc(BO3)2", "space_group": "R-3", "property": "point defect", "of": {"defect": "F on O's site"}, "method": {"name": "r²SCAN supercell at one k-point, searched from several starting structures in PBEsol, corrected for its size, and set against HSE06's band edges", "program": "VASP 6.6.1, with our DFT code for the band edges and the permittivity, and pydefect 0.10.1 for the correction"}, "notes": ["Charges from +1 to −1 were calculated, in a supercell of 80 atoms whose images lie 9.9 Å apart. There, at one mean-value k-point, away from Γ, VASP relaxed ten defect structures with PBEsol, and then, with r²SCAN, the best at each charge that the defect held. A relaxation stops, often at its first step in the second functional, once it is predicted to gain under 4 meV more in the first or 8 meV in the second, and that gain is counted. One that runs out of steps may have up to 50 meV left. The size correction (after Kumagai and Oba) uses a static permittivity of 19 to 22 by axis.", "Only the nearest neighbours are listed, so longer bonds may be left out. In such a compound of Bi, HSE06's gap may be too wide as well as too narrow, and the levels' depths err with it. The edges' error also passes into the formation energies of charged states, and of those with a shallow or localised carrier.", "The remaining notes are on the crystal's structure and ground state.", "With spin–orbit coupling a gap in r²SCAN is usually too narrow, so it needn't be nearer the real one than the gap without."], "caution": "Some of these results are doubtful; see the notes after them.", "values": {"host_band_gap_eV": 5.13, "stable_charges": [1], "further_charges_may_be_stable": true, "transition_levels": [], "formation_energy_with_fermi_level_at_valence_band_top_eV": {"+1": -1.3}, "formation_energy_with_fermi_level_in_mid_gap_eV": 1.26, "growth_for_these_energies": {"favours_the_defect": "most", "chemical_potentials_from_elements_at_0_K_eV": {"F": -3.57, "O": -2.26}, "in_equilibrium_with": ["elemental Bi", "solid ScBO₃ from the Materials Project", "solid BiOF from the Materials Project", "solid BiB₂O₄F from the Materials Project"]}}, "structure": {"cell": {"a": 4.949, "c": 16.133}, "sites": [["Bi", "3a", 0, 0, 0], ["Sc", "3b", 0, 0, 0.5], ["B", "6c", 0, 0, 0.2438], ["O", "18f", 0.0341, 0.2937, 0.2448]], "relaxed_in": "r²SCAN", "starting_structure": "a calculated one, made by putting other elements into a structure from the Materials Project or the Crystallography Open Database and relaxing it with the learned potential PET-OMat"}, "ground_state": {"method": "r²SCAN", "program": "our DFT code", "energy_above_hull_meV_per_atom": 0, "magnetic_order": "none"}, "notes_on_the_results": {"notes": ["Aligned by the mean electrostatic potential, HSE06's valence-band top lies 0.59 eV below r²SCAN's, and its conduction-band bottom 0.35 eV above r²SCAN's, whose gap is 4.18 eV with the supercell's settings. These values leave out spin–orbit coupling, which narrows the ground state's gap by 0.79 eV. Unless it is said below, a deep level stays put while those edges move, so its depth changes by that edge's shift.", "At a charge of +1, it has 1 B at 1.44 Å and 1 Sc at 2.22 Å, where O had 1 B at 1.38 Å and 1 Sc at 2.11 Å. At a charge of −1, it has 1 Sc at 2.03 Å and 1 Bi at 2.35 Å, where O had 1 B at 1.38 Å, 1 Sc at 2.11 Å and 1 Bi at 2.40 Å (of which 1 B is now 2.75 Å away), and lies 0.8 Å off the site, and one B atom has moved 0.9 Å away from the defect's site.", "The following capture's numbers are only for information, and aren't settled, since the energy of one of its two charges isn't. At a charge of −1 the defect can capture a hole from the valence-band top, which frees 3.70 eV. The atoms then move, by 10.7 amu^½ Å in mass-weighted distance, and give 1.94 eV to phonons, so the emission peaks at 1.76 eV. Of that relaxation, 0.31 eV is the correction for the cell's size, mostly for the ions' polarisation beyond it. The motion and its forces are only those within the cell. By the forces that set off that motion, the phonons' mean energy is 59 meV, and so the Huang–Rhys factor is 33. That makes the band 0.80 eV wide at half its height in the cold, and 0.88 eV at 300 K. The two states' parabolas cross 0.40 eV up, which is the classical barrier to capture without light. Any error in HSE06's gap passes into these energies. This capture is at the level (0/−1), 3.70 eV above the valence-band top and 1.42 eV below the conduction-band bottom. That isn't among the levels above, since the state at a charge of 0 misses being stable by 0.22 eV where it comes nearest. In that state, with one unpaired electron and 78% of the atoms' spin on one Bi, it has 1 B at 1.41 Å and 1 Sc at 2.14 Å, where O had 1 B at 1.38 Å and 1 Sc at 2.11 Å, and lies 0.6 Å off the site.", "At a charge of −1, but for the move of the conduction-band bottom to HSE06's, electrons are bound hardly more deeply than in the perfect crystal, if at all, and may lie on the host. So that charge isn't counted. Whether a charge more negative than +1 is stable isn't known, since that turns on an energy that this method can't give.", "These numbers aren't settled, and are only for information. With the Fermi level at the valence-band top, the formation energy came out at 2.85 eV at a charge of 0 and 6.55 eV at −1. Counted from the valence-band top, the runs put the level (+1/−1) at 3.93 eV.", "F₂ and O₂ are taken as no richer than at 1000 K and 1 bar, and all else is at 0 K. With the Fermi level less than 1.30 eV above the valence-band top its energy is below zero, so it would form until it had pushed the Fermi level back.", "The remaining notes are on the crystal's structure and ground state.", "Without spin–orbit coupling, a wide gap in r²SCAN of an oxide of Bi is typically within about 10% of the measured edge of absorption."], "on_the_method": {"known_error": "Twenty donors' levels were 0.15 eV from measured ones on average, but the seven deeper than 0.1 eV were 0.4 off and the worst 1.4; formation energies were 0.5 eV off for Schottky and Frenkel pairs, nearly all in halides, and a like calculation of neutral oxygen vacancies was 0.8 eV off."}}, "run_times": {"this_property": ["Our DFT code, r²SCAN single point (10 atoms, 98 k-points): 6 s on 4 vCPUs (AMD EPYC).", "Our DFT code, HSE06 single point with band energies (10 atoms, 4×4×4 k-mesh, bands at 2 k-points): 20 s on 16 vCPUs (AMD EPYC).", "Our DFT code, r²SCAN single point with band energies (10 atoms, 196 k-points, bands at 4 k-points): 7 s on 4 vCPUs (AMD EPYC).", "Our DFT code, r²SCAN DFPT Γ-point phonons, permittivity and Born charges with their ground state (10 atoms, 98 k-points, further k-points of its own for the field's response): 19 s on 16 vCPUs (AMD EPYC).", "pydefect, finite-size charge corrections, 10 runs: 2 to 3 s each on 4 vCPUs (AMD EPYC), summing to 26 s.", "Its runs, timed or not, include those on the perfect crystal, and any on an element, but not those behind its hull of competing phases."]}}